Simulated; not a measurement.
{"formula": "CeCu2Ge2", "space_group": "I4/mmm", "property": "plasma frequency and Fermi velocity", "method": {"name": "r²SCAN", "program": "The DFT code and BoltzTraP2 26.3.1", "known_error": "In our tests on 28 metals, its plasma frequencies missed the measured ones by 13% in the median and were mostly too high, most of all in the magnets Fe and FeSn, at 1.7 and 2.6 times the measured."}, "notes": ["BoltzTraP2 interpolated the bands from 853 irreducible k-points. The sums over the Fermi surface are at 300 K, without spin–orbit coupling, averaged over magnetic domains. The plasma frequency is Drude's, unscreened. All electrons are taken to have one mean free path λ, which isn't calculated. Correlations that make electrons heavier are left out.", "These are the figures of the magnetic order that is given, and can change much with that order.", "Where Ce's 4f states lie at the Fermi level, their correlation can make the real velocity and plasma frequency far lower.", "The remaining notes are on the crystal's structure and ground state.", "r²SCAN leaves the 4f electron of trivalent Ce at the Fermi level, which can make an insulator a metal. A partly filled 4f shell has several states in r²SCAN, and a calculation can end in one that is up to 0.1 eV per atom above the lowest.", "r²SCAN can give a metal moments that are too large, or that the real one lacks, and can choose the wrong order."], "caution": "The crystal's structure or ground state is in some doubt; see the notes after the results.", "structure": {"cell": {"a": 4.145, "c": 10.219}, "sites": [["Ce", "2a", 0, 0, 0], ["Cu", "4d", 0, 0.5, 0.25], ["Ge", "4e", 0, 0, 0.3769]], "relaxed_in": "r²SCAN", "starting_structure": "a calculated one from the Materials Project"}, "values": {"plasma_frequency_eV": 3.22, "rms_fermi_velocity_1e5_m_per_s": 4.69, "resistivity_times_mean_free_path_1e-16_ohm_m2": 22.9, "lowest_plasma_frequency_eV": 2.93, "highest_plasma_frequency_eV": 3.36, "resistivity_times_mean_free_path_along_best_axis_1e-16_ohm_m2": 21.6, "resistivity_times_mean_free_path_along_worst_axis_1e-16_ohm_m2": 26.2}, "measured": ["Measured on Ce(CuGe)2 (I4/mmm): plasma energy 5.28 eV (film, 295 K, FTIR transmission up to 7000 cm-1)."], "ground_state": {"method": "r²SCAN", "program": "dft", "energy_above_hull_meV_per_atom": 0, "magnetic_order": "antiferromagnetic"}, "notes_on_the_results": {"notes": ["The plasma frequency is 3.36 eV in the ab plane and 2.93 along c, with a root mean square of 3.22.", "The resistivity times λ is 21.6 × 10⁻¹⁶ Ω m² in the ab plane and 26.2 along c, with a harmonic mean of 22.9.", "The remaining notes are on the crystal's structure and ground state.", "Learned potentials relaxed some other structures of this formula and put them higher, and DFT didn't calculate them, so one may still be lower."]}, "run_times": {"this_property": ["r²SCAN single point with band energies, 6 runs (10 atoms, 480 k-points, spin-polarised): from 78 s (bands at 134 k-points) to 2.2 min (bands at 320 k-points) on 16 vCPUs (AMD EPYC), summing to 10 min.", "BoltzTraP2, band interpolation and Boltzmann transport, 3 runs (10 atoms, 14 bands): from 5 s (134 irreducible k-points) to 9 s (853 irreducible k-points) on 4 vCPUs (AMD EPYC), summing to 19 s.", "Together these used 2.8 vCPU-hours."]}}